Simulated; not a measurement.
{"formula": "Hf2FeAg", "space_group": "P4/mmm", "property": "magnetic ground state among collinear orders", "method": {"name": "r²SCAN", "program": "dft", "known_error": "On metals of V to Ni other than oxides and halides in our tests, it told rightly whether a magnet has a net moment or is an antiferromagnet in 82 of 96, made strong magnets' net moments 14% too large on average, and gave moments to 13 of 22 that have no magnetic order. Its competing phases and elements may have used any of our builds. Put on one zero, their energies agreed within 0.13 meV per atom in nine of ten, but about one magnetic run in fifty ended in another state."}, "notes": ["The moments are spins alone, and a site's is that within a sphere whose radius is about 0.4 of its atom's shortest bond.", "The values with spin–orbit coupling rest on a further run, with no atom moved and the spins started along c. All the others leave it out.", "r²SCAN puts the magnetic metals Cr, Fe and Co too low in energy beside many of their compounds, so one that has been made can seem unstable, most of all where that element is among its competing phases.", "Plain r²SCAN's moments in the antiferromagnetic metals that we tested were about right where the measured ones are large, but 1 to 2 μB too high where those are about 2 μB or less. Plain r²SCAN also gives moments, small or large, to many metals that have no magnetic order."], "caution": "Some of these results are doubtful; see the notes after them.", "values": {"magnetic_order": "antiferromagnetic", "kind_of_order_is_decided_in_this_method": true, "net_moment_μB_per_formula_unit": 0.0, "site_moments_μB": {"Hf": [0.25, -0.25], "Fe": [1.71, -1.71]}, "with_spin_orbit": {"sizes_of_spin_moments_μB": {"Hf": 0.26, "Fe": 1.67}}, "without_it_on_the_same_k_points": {"sizes_of_spin_moments_μB": {"Hf": 0.27, "Fe": 1.67}}, "list_of_orders": [{"order": "the ground state's order (spins opposed in none of the Fe–Fe pairs at 3.18 Å, none at 4.49 Å and all at 7.04 Å)", "energy_meV_per_magnetic_atom": -9.7}, {"order": "spins opposed in none of the Fe–Fe pairs at 3.18 Å, none at 4.49 Å and half at 7.04 Å", "energy_meV_per_magnetic_atom": -8.6}, {"order": "parallel spins", "energy_meV_per_magnetic_atom": 0}, {"order": "spins opposed in half of the Fe–Fe pairs at 3.18 Å, all at 4.49 Å and all at 7.04 Å", "energy_meV_per_magnetic_atom": 122}, {"order": "spins opposed in all of the Fe–Fe pairs at 3.18 Å, none at 4.49 Å and none at 7.04 Å (1.3 μB on Fe)", "energy_meV_per_magnetic_atom": 193}]}, "structure": {"cell": {"a": 3.193, "c": 6.977}, "sites": [["Hf", "2g", 0, 0, 0.2196], ["Fe", "1c", 0.5, 0.5, 0], ["Ag", "1d", 0.5, 0.5, 0.5]], "relaxed_in": "r²SCAN", "starting_structure": "a calculated one from the Alexandria database"}, "ground_state": {"method": "r²SCAN", "program": "dft", "energy_above_hull_meV_per_atom": 100}, "notes_on_the_results": {"notes": ["By their coarse meshes of k-points, the list's energies can be several meV off.", "Spins are parallel out to 6.39 Å, and opposed in all of the Fe–Fe pairs at 6.98 Å and in none at 7.14 Å. The spins form alternating (001) layers, 7.0 Å apart.", "This is the lowest state found from 13 collinear starts. The list's distances and energies, per Fe, are from rougher runs with fewer k-points, on the structure relaxed from parallel spins. With the two compared states relaxed and with the full k-points, this state lies 9.6 meV per Fe below parallel spins. The list leaves out further states, from +126 up."]}}